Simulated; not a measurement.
{"formula": "C11H15N3O2", "space_group": "C2/c", "property": "refractive index and optical absorption", "method": {"name": "r²SCAN+rVV10 by independent particles, moved to HSE06's gap, without excitons, local fields, phonons or spin–orbit coupling", "program": "dft", "known_error": "In our tests on three crystals of molecules or rare-gas atoms the refractive index was 6 to 9% too high, partly because their relaxed cells are denser than the measured ones."}, "notes": ["Local fields, which are strong in a molecule or a molecular ion, would lower the index most along its bonds, and can halve the birefringence, though they hardly changed a carbonate's.", "The onsets rest on HSE06's gap, which is too narrow in such crystals, and leave out excitons, which lower a real edge and so take back much of that error, or reverse it. In our two tests, that gap lay 0.3 and 0.4 eV above the measured edge of absorption.", "The remaining notes are on the crystal's structure and ground state.", "In a crystal of molecules, the gap in r²SCAN+rVV10 was typically 35 to 45% narrower than by G₀W₀ in our tests."], "values": {"refractive_index_at_long_wavelengths": 1.84, "electronic_permittivity": 3.37, "refractive_index_at_589_nm": 1.93, "refractive_index_at_589_nm_by_polarisation": {"at 21° from c": 1.59, "along b": 1.87, "at 17° from a": 2.28}, "birefringence_at_long_wavelengths": 0.551, "birefringence_at_589_nm": 0.695, "abbe_number": 10, "onset_of_direct_absorption_at_1_per_μm_eV": 3.34, "onset_above_band_gap_eV": 0.08, "onset_of_direct_absorption_at_10_per_μm_eV": 3.52, "direct_absorption_at_589_nm_per_μm": 0, "efficiency_of_an_ideal_solar_cell_0.5_μm_thick_by_direct_absorption_percent": 2.1}, "structure": {"cell": {"a": 18.085, "b": 8.108, "c": 7.123, "beta": 94.2}, "sites": [["C", "4e", 0, 0.0485, 0.25], ["C", "8f", 0.0632, 0.1306, 0.2008], ["C", "8f", 0.063, 0.307, 0.2288], ["C", "8f", 0.1172, 0.0342, 0.1089], ["C", "8f", 0.1201, 0.4229, 0.7301], ["C", "8f", 0.199, 0.3319, 0.2821], ["H", "4e", 0, 0.9141, 0.25], ["H", "8f", 0.072, 0.3859, 0.6387], ["H", "8f", 0.1082, 0.1006, 0.6226], ["H", "8f", 0.1153, 0.3709, 0.8705], ["H", "8f", 0.1707, 0.3751, 0.676], ["H", "8f", 0.1949, 0.2101, 0.345], ["H", "8f", 0.2273, 0.4153, 0.3843], ["H", "8f", 0.2315, 0.3233, 0.1594], ["O", "8f", 0.1662, 0.0854, 0.0144], ["N", "4e", 0, 0.3883, 0.25], ["N", "8f", 0.1253, 0.3982, 0.2337]], "relaxed_in": "r²SCAN+rVV10", "starting_structure": "a measured one from the Crystallography Open Database"}, "ground_state": {"method": "r²SCAN+rVV10", "program": "dft", "energy_above_hull_meV_per_atom": 205, "magnetic_order": "none"}, "notes_on_the_results": {"notes": ["Every transition is moved up by 0.77 eV, which makes the least direct gap 3.25 eV, as in HSE06. That is also its band gap.", "The transition across r²SCAN+rVV10's least direct gap, at Γ, is forbidden or nearly so: its Kane energy 2|p|²/m is under 0.01 eV. The first transition at that point whose mean Kane energy is 1 eV or more lies 0.41 eV higher.", "Some polarisation reaches 1 per μm at 3.30 eV, and at 3.69 eV all of them do, a spread of 0.39 eV. The first polarisation lies at 33° from a and the last at 35° from c, 88° apart.", "Up to 10 eV, the mean ε₂, smoothed by 0.1 eV, has 5 peaks, of which the lowest in energy and the most prominent are 5.8 at 4.2 eV, 1.2 at 6.5 eV, 2.0 at 7.6 eV and 1.2 at 9.0 eV.", "The remaining notes are on the crystal's structure and ground state.", "Its volume ends 7% smaller than in the measured structure from which it began. The calculation leaves out thermal and zero-point expansion."]}, "run_times": {"this_property": ["HSE06 single point with band energies (62 atoms, 24 k-points, bands at 2 k-points): 24 s on 32 vCPUs (Intel Xeon).", "r²SCAN+rVV10 single point with independent-particle optics (62 atoms, 32 k-points, 222 bands, k·p interpolation between the k-points): 48 s on 16 vCPUs (Intel Xeon).", "r²SCAN+rVV10 single point with independent-particle optics (62 atoms, 32 k-points, 1 k-point for the optics, 78 empty bands): 35 s on 16 vCPUs (Intel Xeon).", "Together these used 35 vCPU-minutes."]}}